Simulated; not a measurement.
{"series": "The Σ57 (774)[1-10] symmetric tilt boundary in bcc crystals", "what_changes": "the crystal", "about": "These values are gathered from the members' own records, and the series may have further members that aren't given here. A pair of members is compared in the methods that have both. The methods disagree on it if two put it in opposite orders, each by more than any stated margin, and it's otherwise too close to tell if one is within that margin. Signs are counted likewise. A percentage is null where the mean size is within the margin. Agreement between methods doesn't show that they're right.", "quantities": [{"quantity": "the boundary's energy, in J/m²", "methods_and_checks": ["DFT at 0 K in the DFT code, on the lowest form that a search with potentials found, but for any that was set aside. r²SCAN relaxed it, and PBEsol and RPBE are single points, scaled to their own bulk volumes. The parted faces keep the boundary's repeat, with no larger reconstruction, and may keep part of the boundary. This sort missed its lab check, of clean boundaries in metals. The median of three of our higher-energy boundaries stood for a polycrystal. The energies were measured hot, and ours are at 0 K. Works of separation are unchecked."], "members": [{"member": "Mo", "r²SCAN": 2.201, "PBEsol": 2.136, "RPBE": 1.965}, {"member": "Nb", "note": "With all its atoms free, the cleaved cell's thin grains or its second boundary changed, and r²SCAN's work of separation was 3.69 J/m². So the half of it around that boundary was held, which can leave the work a few per cent high.", "r²SCAN": 1.24, "PBEsol": 1.321, "RPBE": 1.192}, {"member": "Ta", "r²SCAN": 1.483, "PBEsol": 1.51, "RPBE": 1.384}, {"member": "W", "r²SCAN": 2.937, "PBEsol": 2.799, "RPBE": 2.61}], "agreement": {"margin": 0.02, "all methods": {"on_each_member's_sign": {"agree": 4, "disagree": 0}, "on_each_pair's_order": {"agree": 6, "disagree": 0}}, "PBEsol against r²SCAN": {"on_each_member's_sign": {"agree": 4, "disagree": 0}, "on_each_pair's_order": {"agree": 6, "disagree": 0}, "mean_difference": -0.0237, "mean_absolute_difference_as_percent_of_the_mean_size": 4.0, "mean_absolute_difference_in_changes_between_members_as_percent_of_their_mean_size": 12.9}, "RPBE against r²SCAN": {"on_each_member's_sign": {"agree": 4, "disagree": 0}, "on_each_pair's_order": {"agree": 6, "disagree": 0}, "mean_difference": -0.178, "mean_absolute_difference_as_percent_of_the_mean_size": 9.0, "mean_absolute_difference_in_changes_between_members_as_percent_of_their_mean_size": 16.8}}}, {"quantity": "the work of separation, in J/m²", "methods_and_checks": ["DFT at 0 K in the DFT code, on the lowest form that a search with potentials found, but for any that was set aside. r²SCAN relaxed it, and PBEsol and RPBE are single points, scaled to their own bulk volumes. The parted faces keep the boundary's repeat, with no larger reconstruction, and may keep part of the boundary. This sort missed its lab check, of clean boundaries in metals. The median of three of our higher-energy boundaries stood for a polycrystal. The energies were measured hot, and ours are at 0 K. Works of separation are unchecked."], "members": [{"member": "Mo", "r²SCAN": 4.34, "PBEsol": 4.67, "RPBE": 3.75}, {"member": "Nb", "note": "With all its atoms free, the cleaved cell's thin grains or its second boundary changed, and r²SCAN's work of separation was 3.69 J/m². So the half of it around that boundary was held, which can leave the work a few per cent high.", "r²SCAN": 3.73, "PBEsol": 3.91, "RPBE": 3.17}, {"member": "Ta", "r²SCAN": 4.29, "PBEsol": 4.37, "RPBE": 3.65}, {"member": "W", "r²SCAN": 4.86, "PBEsol": 5.1, "RPBE": 4.22}], "agreement": {"margin": 0.04, "all methods": {"on_each_member's_sign": {"agree": 4, "disagree": 0}, "on_each_pair's_order": {"agree": 6, "disagree": 0}}, "PBEsol against r²SCAN": {"on_each_member's_sign": {"agree": 4, "disagree": 0}, "on_each_pair's_order": {"agree": 6, "disagree": 0}, "mean_difference": 0.207, "mean_absolute_difference_as_percent_of_the_mean_size": 4.8, "mean_absolute_difference_in_changes_between_members_as_percent_of_their_mean_size": 23.5}, "RPBE against r²SCAN": {"on_each_member's_sign": {"agree": 4, "disagree": 0}, "on_each_pair's_order": {"agree": 6, "disagree": 0}, "mean_difference": -0.608, "mean_absolute_difference_as_percent_of_the_mean_size": 14.1, "mean_absolute_difference_in_changes_between_members_as_percent_of_their_mean_size": 8.4}}}, {"quantity": "the excess volume, in Å³/Å²", "methods_and_checks": ["DFT at 0 K in the DFT code, on the lowest form that a search with potentials found, but for any that was set aside. r²SCAN relaxed it, and PBEsol and RPBE are single points, scaled to their own bulk volumes. The parted faces keep the boundary's repeat, with no larger reconstruction, and may keep part of the boundary. This sort missed its lab check, of clean boundaries in metals. The median of three of our higher-energy boundaries stood for a polycrystal. The energies were measured hot, and ours are at 0 K. Works of separation are unchecked."], "members": [{"member": "Mo", "r²SCAN": 0.25}, {"member": "Nb", "note": "With all its atoms free, the cleaved cell's thin grains or its second boundary changed, and r²SCAN's work of separation was 3.69 J/m². So the half of it around that boundary was held, which can leave the work a few per cent high.", "r²SCAN": 0.1}, {"member": "Ta", "r²SCAN": 0.13}, {"member": "W", "r²SCAN": 0.3}]}]}